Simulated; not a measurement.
{"formula": "C10H10V", "space_group": "P2_1/c", "property": "electric field gradients and quadrupole couplings", "method": {"name": "r²SCAN+rVV10", "program": "dft", "known_error": "In our tests on 74 crystals, none a known magnet or with a U, 83 quadrupole couplings lay typically 10% from the measured ones, but small ones can be far off, and in four salts with nearly degenerate d orbitals Fe's Mössbauer splittings were mostly 1.6 to 3 times too large."}, "notes": ["The gradients are for atoms at rest. Vzz is the tensor's principal value of largest size. A coupling is the size of eQVzz/h, for the isotope's tabulated quadrupole moment Q (Stone, IAEA, INDC(NDS)-0833, 2021). A site's number counts its element's sites in the structure's order.", "The gradients are those of the magnetic state, whose order, uneven filling of the orbitals or slight distortion can give a site a gradient or an asymmetry that the structure's symmetry forbids. Where it makes a site's atoms differ, the largest is given. An NQR line leaves out the hyperfine field of that order, which would split it.", "Our tests had no ²H. Where water or a CH₃, NH₃ or NH₄ group turns, a measured coupling is an average, and can be far smaller.", "The remaining notes are on the crystal's structure and ground state.", "Without a U, the gap in r²SCAN+rVV10 of a compound with moments on an open d shell can be several times too narrow.", "r²SCAN+rVV10 can choose the wrong magnetic order, or give one to a crystal that really has none."], "values": {"sites": {"V": {"Vzz_1e21_V_per_m2": 1.43, "asymmetry": 0.02, "Vzz_axis": "at 41° to its shortest bond (to C)", "isotope": "51V", "quadrupole_coupling_size_MHz": 1.8, "highest_NQR_line_MHz": 0.387}, "C1": {"Vzz_1e21_V_per_m2": 1.74, "asymmetry": 0.29}, "C2": {"Vzz_1e21_V_per_m2": 1.63, "asymmetry": 0.16}, "C3": {"Vzz_1e21_V_per_m2": 1.69, "asymmetry": 0.11}, "C4": {"Vzz_1e21_V_per_m2": 1.79, "asymmetry": 0.29}, "C5": {"Vzz_1e21_V_per_m2": 1.86, "asymmetry": 0.25}, "H1": {"Vzz_1e21_V_per_m2": 2.97, "asymmetry": 0.07, "isotope": "2H", "quadrupole_coupling_size_MHz": 0.205, "highest_NQR_line_MHz": 0.157}, "H2": {"Vzz_1e21_V_per_m2": 2.95, "asymmetry": 0.07, "isotope": "2H", "quadrupole_coupling_size_MHz": 0.204, "highest_NQR_line_MHz": 0.157}, "H3": {"Vzz_1e21_V_per_m2": 2.99, "asymmetry": 0.06, "isotope": "2H", "quadrupole_coupling_size_MHz": 0.206, "highest_NQR_line_MHz": 0.158}, "H4": {"Vzz_1e21_V_per_m2": 2.95, "asymmetry": 0.06, "isotope": "2H", "quadrupole_coupling_size_MHz": 0.204, "highest_NQR_line_MHz": 0.156}, "H5": {"Vzz_1e21_V_per_m2": 2.93, "asymmetry": 0.05, "isotope": "2H", "quadrupole_coupling_size_MHz": 0.203, "highest_NQR_line_MHz": 0.155}}}, "structure": {"cell": {"a": 5.545, "b": 8.274, "c": 9.905, "beta": 120.5}, "sites": [["V", "2a", 0, 0, 0], ["C", "4e", 0.0682, 0.1956, 0.1758], ["C", "4e", 0.1094, 0.2365, 0.5572], ["C", "4e", 0.2749, 0.0744, 0.2544], ["C", "4e", 0.3422, 0.1844, 0.063], ["C", "4e", 0.4441, 0.0675, 0.1847], ["H", "4e", -0.018, 0.1436, 0.4749], ["H", "4e", 0.0917, 0.7297, 0.298], ["H", "4e", 0.2984, -0.0004, 0.3499], ["H", "4e", 0.4238, 0.207, 0.9863], ["H", "4e", 0.3834, 0.0147, 0.783]], "relaxed_in": "r²SCAN+rVV10", "starting_structure": "a measured one from the Crystallography Open Database"}, "ground_state": {"method": "r²SCAN+rVV10", "program": "dft", "energy_above_hull_meV_per_atom": 197, "magnetic_order": "antiferromagnetic"}, "notes_on_the_results": {"notes": ["Among the atoms of V, Vzz lies along 2 different directions.", "By Löwdin's projections, V's d orbitals hold 3.74 electrons, and dxy + dx²−y² − (dxz + dyz)/2 − dz² is +0.30, with z along the axis of Vzz. These counts move charge from anions to cations, so they compare only between sites with like neighbours, and to about 0.03 electron. A positive imbalance makes Vzz more positive, but uneven p orbitals, which aren't counted, often outweigh it.", "The remaining notes are on the crystal's structure and ground state.", "Its volume ends 6% smaller than in the measured structure from which it began. The calculation leaves out thermal and zero-point expansion."]}, "run_times": {"this_property": ["r²SCAN+rVV10 single point with electric field gradients (84 atoms, 60 k-points, spin-polarised): 1.9 min on 16 vCPUs (Intel Xeon).", "r²SCAN+rVV10 single point (84 atoms, 60 k-points, spin-polarised): 56 s on 16 vCPUs (AMD EPYC).", "Together these used 46 vCPU-minutes."]}}